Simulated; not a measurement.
{"formula": "Cs2SnGe3O9", "space_group": "P6_3/m", "property": "lattice thermal conductivity", "of": {"temperature_K": 300}, "method": {"name": "the phonons' Boltzmann equation with three-phonon, four-phonon and isotope scattering, and wave-like tunnelling between branches, on forces from r²SCAN", "program": "The DFT code, phono3py 4.13 and FourPhonon 1.3, with our own scripts for the force constants", "known_error": "In our test of r²SCAN near 300 K on 44 crystals that are bonded in three dimensions, it lay typically 13% above single crystals' measured values and 50% above polycrystals', and one in ten was off by a factor of 2."}, "notes": ["The conductivity is a mean over directions, for the perfect lattice as it is at 0 K, whether or not that survives to this temperature.", "The force constants were fitted to the forces in 48 randomly displaced supercells, with Born charges found by perturbation theory with r²SCAN.", "The strongest bonds set the cubic forces' share, which says little of a loosely held atom.", "The carriers' medians are weighted by the heat that each mode carries, and that of the free path needn't be the product of the other two. These medians follow whichever modes still carry the heat, so more scattering can raise them.", "Branches are counted from the lowest at each wavevector.", "The phonons' mesh has 245 wavevectors, and a listed mode's share of the heat is that of all its equivalent wavevectors together. The modes nearest Γ also stand for the longer waves that the mesh misses, so their shares, and those of the lowest frequencies, depend on the mesh. The four-phonon rates are sampled at random, so the lifetime and share of a mode that is scattered mostly that way can be far off.", "Tunnelling between branches is in the conductivity, and is left out of the shares of the heat and of the medians.", "An element's sites are numbered in the order in which the structure lists them.", "Wavevectors q are in the reciprocal axes of the conventional cell.", "The values leave out spin–orbit coupling.", "The remaining notes are on the crystal's structure and ground state.", "The gap in r²SCAN is typically 20 to 30% too narrow, by our tests."], "structure": {"cell": {"a": 7.316, "c": 10.511}, "sites": [["Cs", "4f", "1/3", "2/3", 0.0592], ["Sn", "2b", 0, 0, 0], ["Ge", "6h", 0.3742, 0.2336, 0.25], ["O", "6h", 0.4951, 0.076, 0.25], ["O", "12i", 0.031, 0.2466, 0.6088]], "relaxed_in": "r²SCAN", "starting_structure": "a measured one from the Crystallography Open Database"}, "values": {"conductivity_W_per_m_K": 1.8, "conductivity_by_axis_W_per_m_K": {"a": 1.6, "b": 1.6, "c": 2.3}, "isotopically_pure_conductivity_W_per_m_K": 1.9, "conductivity_in_100_nm_grains_W_per_m_K": 1.5, "conductivity_by_axis_within_one_100_nm_grain_W_per_m_K": {"a": 1.3, "b": 1.3, "c": 1.9}, "frequency_below_which_heat_is_carried_in_100_nm_grains_cm-1": {"50%": 50, "90%": 223}, "percent_of_heat_by_the_lowest_three_branches_in_100_nm_grains": 54, "lattice_thermal_diffusivity_mm2_per_s": 0.94, "isochoric_heat_capacity_MJ_per_m3_K": 1.95, "heat_carriers": {"median_free_path_nm": 24, "median_speed_km_per_s": 2.4, "median_lifetime_ps": 9.1, "percent_of_heat_capacity_that_carries_half_the_heat": 0.52}, "frequency_below_which_heat_is_carried_cm-1": {"50%": 39, "90%": 186}, "percent_of_heat_by_frequency_cm-1": {"0 to 50": 63, "50 to 100": 16, "100 to 150": 9, "150 to 200": 4, "200 to 250": 3, "250 to 300": 2, "over 300": 4}, "percent_of_heat_by_branch": {"1": 14, "2": 31, "3": 20, "4": 2, "5": 2, "6": 0, "7 to 90": 30}, "modes_that_carry_the_most_heat": [{"branch": 2, "at": "q = (1/7, 0, 1/5)", "equivalent_wavevectors": 12, "frequency_cm-1": 28, "speed_km_per_s": 2.6, "lifetime_ps": 39, "percent_of_heat": 11.9}, {"branch": 2, "at": "q = (1/7, 0, 0)", "equivalent_wavevectors": 6, "frequency_cm-1": 21, "speed_km_per_s": 2.7, "lifetime_ps": 39, "percent_of_heat": 8.1}, {"branch": 3, "at": "q = (1/7, 0, 0)", "equivalent_wavevectors": 6, "frequency_cm-1": 36, "speed_km_per_s": 4.6, "lifetime_ps": 13, "percent_of_heat": 7.6}, {"branch": 3, "at": "q = (1/7, 0, 1/5)", "equivalent_wavevectors": 12, "frequency_cm-1": 47, "speed_km_per_s": 4.0, "lifetime_ps": 6.3, "percent_of_heat": 4.6}, {"branch": 3, "at": "q = (0, 0, 1/5)", "equivalent_wavevectors": 2, "frequency_cm-1": 34, "speed_km_per_s": 4.9, "lifetime_ps": 20, "percent_of_heat": 4.0}, {"branch": 1, "at": "q = (1/7, 0, 1/5)", "equivalent_wavevectors": 12, "frequency_cm-1": 27, "speed_km_per_s": 2.5, "lifetime_ps": 14, "percent_of_heat": 4.0}, {"branch": 1, "at": "q = (1/7, 0, 0)", "equivalent_wavevectors": 6, "frequency_cm-1": 20, "speed_km_per_s": 2.5, "lifetime_ps": 14, "percent_of_heat": 2.4}, {"branch": 1, "at": "q = (1/7, 0, 2/5)", "equivalent_wavevectors": 12, "frequency_cm-1": 38, "speed_km_per_s": 1.9, "lifetime_ps": 14, "percent_of_heat": 1.9}], "heat_capacity_weighted_anharmonic_linewidth_percent_of_frequency": 3.3, "cubic_forces_at_classical_thermal_displacements_percent_of_harmonic": 16, "four_phonon_percent_of_heat_carrying_phonons_scattering": 21, "tunnelling_percent_of_conductivity": 23}, "ground_state": {"method": "r²SCAN", "program": "dft", "energy_above_hull_meV_per_atom": 0, "magnetic_order": "none"}, "notes_on_the_results": {"notes": ["The conductivity would be 25% higher without four-phonon scattering, and unchanged in the relaxation-time approximation.", "Our own correction for the longest sound waves, which phono3py's mesh samples poorly, gives 14% of the conductivity.", "The grains' walls are taken to scatter every phonon. The conductivity in grains includes 0.43 W/(m K) of tunnelling, which was calculated again with the walls' scattering added to the modes' widths. The values by axis within one grain include tunnelling.", "Tunnelling isn't calculated again for the mean values without four-phonon scattering and with one isotope of each element, but is held at 0.43 W/(m K).", "By the fitted force constants, the lowest optical mode at Γ is 59 cm⁻¹, moving the atoms mostly along c, with 96% of its kinetic energy on Cs; and the lowest mode of the waves that double the cell, at M, is 42 cm⁻¹, moving the atoms mostly along c, with 66% of its kinetic energy on Cs, 23% on O (22% on O2) and 11% on Ge. A mode can be low because its atoms are heavy, so these shares needn't show which atom is held most loosely.", "A separate calculation of its harmonic spectrum, by frozen waves, found no imaginary mode at its own wavevectors."]}, "run_times": {"this_property": ["Drawing of randomly displaced supercells: 2 s on 4 vCPUs (AMD EPYC).", "r²SCAN single point, 48 runs: from 8 s (90 atoms, 2 k-points) to 41 s (150 atoms, 6 k-points) on 16 vCPUs (AMD EPYC), summing to 14 min.", "r²SCAN single point, 4 runs (90 atoms, 1 k-point): 15 to 17 s each on 4 vCPUs (AMD EPYC), summing to 63 s.", "r²SCAN DFPT permittivity and Born charges with their ground state (30 atoms, 48 k-points, further k-points of its own for the field's response): 35 s on 16 vCPUs (AMD EPYC).", "phono3py and FourPhonon, phonon Boltzmann transport with three-phonon scattering and randomly sampled four-phonon processes, after a fit of force constants to given forces (30 atoms, 245 three-phonon q-points): 4.7 min on 16 vCPUs (Intel Xeon).", "Together these used 5.2 vCPU-hours."]}}